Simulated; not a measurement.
{"material": "amorphous Al₀.₆Si₀.₄N₁.₁₃ on Si", "family": "amorphous insulators on silicon, germanium and other cubic channels", "design": {"channel": "Si", "host": "Al", "guest": "Si", "share": 0.4, "nitrogen": 1}, "what": "one cell of amorphous Al₀.₆Si₀.₄N₁.₁₃", "formula": "Al40N76Si27", "method": "Quenched from the melt with the learned potential PET-MAD, which also gave the vibrations, and relaxed with its cell in r²SCAN (our DFT code). The gap with vibrations is from one snapshot, so its difference from the gap at rest is noisy. A gap is at Γ. It passes over one filled level for every 20 anions, and up to as many empty ones that are spread over fewer than ten atoms. The optical permittivity is from r²SCAN in VASP.", "check_against_measurements": {"summary": "This method failed its check, against internal photoemission from one group on 12 channels and photoemission from seven groups on silicon. Between channels, a change in the insulator's conduction edge over the channel's valence edge was 0.68 eV off (root mean square), where 0.5 was allowed and predicting no change gives 0.70. A change of insulator was 0.69 eV off for electrons, against 0.64, and 0.87 for holes, against 0.92. Without silica, both were about twice as far off as predicting no change. Against internal photoemission, the conduction edges of insulators other than silica lay 0.5 eV too low on silicon, on average, and 0.5 eV too high on germanium. Barriers for holes were 0.7 eV too high on average, and Al₂O₃'s and HfO₂'s on silicon 0.9 to 2.3 eV too high. Nine of the alloy channels weren't compared, SiGe among them. The channel's gap, which the barrier for electrons subtracts, is unchecked, as are the density, the permittivity and the bonds.", "properties": {}}, "caveats": ["By our own rule, a cell is partly crystallised if its cations' strongest Bragg peak is over half a perfect crystal's. Glassy ones have 0.15 to 0.4 of it, and some lie between.", "The hybrid's gaps of these glasses can miss those of real films by about 2 eV either way. Silica's is 9.9 eV against a measured 8.9 (Afanas'ev and Stesmans, 2000)."], "quench_ps": 14.1, "partly_crystallised": false, "density_g_cm3": 2.818, "optical_permittivity_zz": 3.952, "gap_ev": {"r2scan": 2.854, "hse06": 3.671, "dielectric_dependent_pbe0": 4.438, "dielectric_dependent_pbe0_with_vibrations": 4.275}, "cations": {"Al": {"anions_around": 3.975, "median_bond_angstrom": 1.896}, "Si": {"anions_around": 4.0, "median_bond_angstrom": 1.744}}, "largest_force_left_ev_angstrom": 0.034, "structure_from_learned_potential": {"lattice_angstrom": [[11.98, 0.0, 0.0], [0.0, 11.98, 0.0], [0.0, 0.0, 11.98]], "sites_fractional": [["N", 0.6985, 0.7036, 0.9057], ["N", 0.0436, 0.8067, 0.1579], ["N", 0.3411, 0.7346, 0.5126], ["Al", 0.5463, 0.9614, 0.9859], ["N", 0.9598, 0.2253, 0.2213], ["N", 0.3369, 0.4894, 0.896], ["Si", 0.3044, 0.5986, 0.1761], ["Si", 0.3339, 0.6303, 0.9387], ["N", 0.8932, 0.8609, 0.9134], ["N", 0.6323, 0.241, 0.6856], ["N", 0.4373, 0.1766, 0.606], ["N", 0.5765, 0.0749, 0.4547], ["Si", 0.6953, 0.1514, 0.2396], ["Al", 0.054, 0.3891, 0.0096], ["Al", 0.1675, 0.167, 0.7836], ["N", 0.5574, 0.1925, 0.2682], ["N", 0.5166, 0.4298, 0.2812], ["Al", 0.023, 0.6116, 0.8363], ["N", 0.049, 0.0772, 0.8208], ["Si", 0.5465, 0.5688, 0.2567], ["Si", 0.5722, 0.6513, 0.8529], ["Al", 0.4018, 0.3977, 0.0215], ["Al", 0.0893, 0.8306, 0.554], ["N", 0.0732, 0.7212, 0.9256], ["Al", 0.1662, 0.8017, 0.8215], ["Si", 0.1195, 0.5805, 0.6151], ["Al", 0.5135, 0.0408, 0.3152], ["N", 0.6458, 0.6152, 0.1591], ["Al", 0.6076, 0.8233, 0.6619], ["N", 0.1558, 0.2817, 0.0682], ["Al", 0.9585, 0.0459, 0.7089], ["Al", 0.8695, 0.5847, 0.6633], ["N", 0.8852, 0.3471, 0.7751], ["N", 0.6029, 0.996, 0.67], ["Si", 0.5203, 0.298, 0.6221], ["N", 0.2002, 0.9305, 0.5065], ["Al", 0.2901, 0.6899, 0.6709], ["N", 0.4356, 0.6461, 0.2134], ["Al", 0.2131, 0.4469, 0.8102], ["N", 0.3865, 0.9574, 0.3197], ["Si", 0.4494, 0.4391, 0.8023], ["N", 0.5719, 0.8549, 0.1029], ["N", 0.0005, 0.7783, 0.4319], ["Al", 0.2805, 0.0602, 0.2873], ["Al", 0.4282, 0.1918, 0.931], ["N", 0.3054, 0.4567, 0.1399], ["N", 0.1584, 0.3651, 0.3128], ["N", 0.7222, 0.2623, 0.8908], ["N", 0.2434, 0.3181, 0.5284], ["Si", 0.6848, 0.9243, 0.1452], ["N", 0.814, 0.0883, 0.7138], ["N", 0.8198, 0.6256, 0.5265], ["N", 0.5696, 0.5125, 0.8245], ["Si", 0.5143, 0.4535, 0.4202], ["N", 0.2761, 0.156, 0.4044], ["Al", 0.7752, 0.2386, 0.7397], ["Al", 0.277, 0.6184, 0.4259], ["N", 0.8196, 0.8608, 0.1459], ["N", 0.1399, 0.3151, 0.7623], ["Si", 0.2599, 0.1817, 0.0637], ["Al", 0.1642, 0.781, 0.0449], ["Al", 0.0578, 0.1539, 0.1337], ["N", 0.2947, 0.7137, 0.8269], ["Al", 0.3136, 0.4413, 0.5785], ["Al", 0.0736, 0.7182, 0.2873], ["Al", 0.0436, 0.983, 0.937], ["Si", 0.1803, 0.3907, 0.1719], ["Si", 0.1749, 0.2644, 0.4111], ["N", 0.7541, 0.8494, 0.7187], ["N", 0.5218, 0.7443, 0.7549], ["N", 0.2036, 0.0932, 0.1607], ["Al", 0.4213, 0.7994, 0.8531], ["N", 0.4039, 0.9562, 0.5745], ["Al", 0.8393, 0.9597, 0.0131], ["N", 0.2092, 0.6329, 0.2847], ["N", 0.7666, 0.172, 0.3675], ["N", 0.7457, 0.2079, 0.1241], ["Al", 0.6926, 0.4676, 0.1131], ["Al", 0.5023, 0.3099, 0.1846], ["N", 0.3972, 0.5236, 0.4722], ["Al", 0.9202, 0.9184, 0.4512], ["Al", 0.598, 0.1176, 0.7702], ["N", 0.3899, 0.2401, 0.0786], ["N", 0.2787, 0.1276, 0.9113], ["N", 0.2151, 0.1095, 0.6283], ["N", 0.0692, 0.4743, 0.1366], ["N", 0.1259, 0.7262, 0.6638], ["N", 0.0089, 0.9747, 0.5796], ["N", 0.8676, 0.6371, 0.0672], ["Si", 0.8987, 0.6708, 0.4093], ["Si", 0.8337, 0.3486, 0.913], ["N", 0.268, 0.6722, 0.0579], ["Si", 0.5064, 0.0507, 0.5734], ["N", 0.0597, 0.1695, 0.4444], ["N", 0.5512, 0.1046, 0.9144], ["Al", 0.6196, 0.2248, 0.4161], ["Al", 0.6143, 0.3875, 0.9172], ["N", 0.5624, 0.3959, 0.0668], ["N", 0.47, 0.3251, 0.8811], ["Si", 0.2857, 0.9787, 0.8937], ["Si", 0.8018, 0.7824, 0.83], ["Si", 0.7947, 0.6019, 0.9419], ["Si", 0.2768, 0.975, 0.6319], ["Al", 0.104, 0.5087, 0.3419], ["N", 0.8161, 0.4209, 0.1889], ["N", 0.5914, 0.5839, 0.3994], ["Al", 0.6816, 0.1574, 0.9936], ["Al", 0.932, 0.1499, 0.347], ["N", 0.4283, 0.3973, 0.6707], ["N", 0.9726, 0.0195, 0.0736], ["Al", 0.9549, 0.756, 0.0218], ["Si", 0.0197, 0.3923, 0.7631], ["Al", 0.7712, 0.7078, 0.1859], ["N", 0.0679, 0.473, 0.8797], ["N", 0.9414, 0.9905, 0.316], ["N", 0.9247, 0.3086, 0.0105], ["N", 0.4104, 0.9262, 0.9296], ["Si", 0.9533, 0.9251, 0.1909], ["N", 0.0071, 0.5186, 0.6786], ["Al", 0.9306, 0.5212, 0.1756], ["N", 0.8707, 0.6439, 0.8114], ["Si", 0.8634, 0.2936, 0.1439], ["N", 0.7804, 0.7175, 0.3414], ["Al", 0.4823, 0.6642, 0.4948], ["N", 0.6649, 0.0041, 0.2605], ["N", 0.9733, 0.5946, 0.3104], ["N", 0.4712, 0.6771, 0.9574], ["N", 0.7573, 0.4675, 0.9542], ["N", 0.1763, 0.9087, 0.9572], ["Si", 0.7508, 0.977, 0.6492], ["N", 0.2513, 0.9243, 0.7589], ["N", 0.5633, 0.3433, 0.4922], ["Al", 0.3456, 0.8851, 0.4504], ["N", 0.7857, 0.9475, 0.5145], ["Al", 0.5225, 0.7122, 0.1004], ["Si", 0.3079, 0.1932, 0.5437], ["N", 0.6042, 0.7507, 0.5288], ["N", 0.6994, 0.0063, 0.0237], ["Al", 0.7169, 0.0244, 0.4098], ["Si", 0.115, 0.0602, 0.5219], ["N", 0.1448, 0.5591, 0.4813], ["N", 0.2413, 0.5369, 0.681], ["Si", 0.6966, 0.6746, 0.4525]]}, "structure_after_r2scan": {"lattice_angstrom": [[12.101, -0.074, 0.04], [-0.074, 11.915, -0.03], [0.04, -0.03, 11.86]], "sites_fractional": [["N", 0.7009, 0.7037, 0.9068], ["N", 0.042, 0.8067, 0.1596], ["N", 0.3423, 0.7342, 0.5132], ["Al", 0.5465, 0.9618, 0.9837], ["N", 0.9595, 0.227, 0.2216], ["N", 0.337, 0.4892, 0.895], ["Si", 0.3039, 0.6011, 0.176], ["Si", 0.3343, 0.631, 0.9379], ["N", 0.8978, 0.8609, 0.9124], ["N", 0.6323, 0.2414, 0.6828], ["N", 0.4372, 0.1759, 0.6074], ["N", 0.5758, 0.0721, 0.4542], ["Si", 0.6964, 0.1509, 0.2399], ["Al", 0.0532, 0.3884, 0.0096], ["Al", 0.1673, 0.1665, 0.7845], ["N", 0.5596, 0.1906, 0.2669], ["N", 0.512, 0.4288, 0.2798], ["Al", 0.0232, 0.612, 0.8347], ["N", 0.0486, 0.0777, 0.8231], ["Si", 0.5445, 0.5675, 0.2553], ["Si", 0.5742, 0.6523, 0.855], ["Al", 0.4024, 0.3986, 0.023], ["Al", 0.0871, 0.8301, 0.5556], ["N", 0.0746, 0.7208, 0.9261], ["Al", 0.1682, 0.8013, 0.8227], ["Si", 0.1202, 0.5794, 0.6146], ["Al", 0.5151, 0.0379, 0.3128], ["N", 0.6441, 0.6152, 0.1577], ["Al", 0.6106, 0.8238, 0.6623], ["N", 0.1545, 0.2819, 0.0668], ["Al", 0.9578, 0.0468, 0.7113], ["Al", 0.8695, 0.5798, 0.6634], ["N", 0.8841, 0.3496, 0.7721], ["N", 0.6026, 0.9959, 0.6714], ["Si", 0.5202, 0.2984, 0.622], ["N", 0.1992, 0.9294, 0.5055], ["Al", 0.2887, 0.6906, 0.6689], ["N", 0.4353, 0.6463, 0.2145], ["Al", 0.2125, 0.4462, 0.8103], ["N", 0.3863, 0.9568, 0.317], ["Si", 0.4498, 0.4395, 0.8035], ["N", 0.5711, 0.8569, 0.101], ["N", 0.9974, 0.7785, 0.4342], ["Al", 0.2816, 0.0593, 0.2861], ["Al", 0.4279, 0.1916, 0.9344], ["N", 0.304, 0.459, 0.1384], ["N", 0.1594, 0.3653, 0.3129], ["N", 0.7219, 0.2631, 0.8891], ["N", 0.2467, 0.3183, 0.5288], ["Si", 0.6859, 0.9243, 0.1415], ["N", 0.8161, 0.0918, 0.7123], ["N", 0.8174, 0.6221, 0.5274], ["N", 0.5698, 0.5128, 0.826], ["Si", 0.5121, 0.4529, 0.4197], ["N", 0.2754, 0.1556, 0.4042], ["Al", 0.7739, 0.2404, 0.7368], ["Al", 0.2767, 0.6175, 0.4255], ["N", 0.8191, 0.8612, 0.145], ["N", 0.1381, 0.3142, 0.7613], ["Si", 0.2583, 0.1828, 0.0637], ["Al", 0.1639, 0.7808, 0.0463], ["Al", 0.0582, 0.1532, 0.1367], ["N", 0.2973, 0.7148, 0.8252], ["Al", 0.3164, 0.4417, 0.5798], ["Al", 0.0727, 0.7186, 0.2897], ["Al", 0.0456, 0.9814, 0.9381], ["Si", 0.1803, 0.3919, 0.171], ["Si", 0.1763, 0.2649, 0.412], ["N", 0.7558, 0.852, 0.7197], ["N", 0.5267, 0.7452, 0.7571], ["N", 0.202, 0.0939, 0.1623], ["Al", 0.424, 0.7989, 0.8522], ["N", 0.4014, 0.9567, 0.5748], ["Al", 0.8418, 0.9601, 0.012], ["N", 0.2084, 0.6347, 0.2844], ["N", 0.7656, 0.1724, 0.369], ["N", 0.7487, 0.2047, 0.1233], ["Al", 0.6928, 0.4667, 0.1126], ["Al", 0.503, 0.3071, 0.1844], ["N", 0.397, 0.5245, 0.4721], ["Al", 0.9193, 0.9189, 0.4534], ["Al", 0.5935, 0.1199, 0.7707], ["N", 0.3877, 0.2412, 0.0821], ["N", 0.2787, 0.1286, 0.9127], ["N", 0.215, 0.1094, 0.6289], ["N", 0.0688, 0.4743, 0.1387], ["N", 0.1267, 0.7257, 0.6649], ["N", 0.009, 0.974, 0.5817], ["N", 0.8678, 0.637, 0.0678], ["Si", 0.897, 0.6696, 0.4102], ["Si", 0.8328, 0.3504, 0.9116], ["N", 0.2685, 0.6744, 0.0576], ["Si", 0.5055, 0.0493, 0.5742], ["N", 0.0604, 0.1698, 0.4461], ["N", 0.551, 0.1067, 0.9179], ["Al", 0.6189, 0.2232, 0.4172], ["Al", 0.6141, 0.3859, 0.9159], ["N", 0.5641, 0.3932, 0.0668], ["N", 0.4695, 0.3244, 0.8811], ["Si", 0.2866, 0.9788, 0.8945], ["Si", 0.8037, 0.7837, 0.8303], ["Si", 0.7957, 0.6025, 0.9417], ["Si", 0.2753, 0.9751, 0.6315], ["Al", 0.1027, 0.5086, 0.3398], ["N", 0.8153, 0.4214, 0.1884], ["N", 0.5905, 0.5827, 0.3986], ["Al", 0.6837, 0.1568, 0.9922], ["Al", 0.9314, 0.151, 0.3488], ["N", 0.4299, 0.3985, 0.6706], ["N", 0.9739, 0.0191, 0.075], ["Al", 0.957, 0.7554, 0.022], ["Si", 0.0196, 0.3917, 0.7624], ["Al", 0.7706, 0.7064, 0.1853], ["N", 0.0675, 0.4736, 0.8795], ["N", 0.9403, 0.9912, 0.3176], ["N", 0.9232, 0.3105, 0.0088], ["N", 0.4112, 0.9277, 0.9268], ["Si", 0.9519, 0.9248, 0.1918], ["N", 0.0071, 0.5176, 0.6768], ["Al", 0.9306, 0.5217, 0.1755], ["N", 0.872, 0.6444, 0.8113], ["Si", 0.8637, 0.2936, 0.1441], ["N", 0.7806, 0.7155, 0.3415], ["Al", 0.4821, 0.6642, 0.4944], ["N", 0.6658, 0.0032, 0.259], ["N", 0.9732, 0.5937, 0.3118], ["N", 0.4708, 0.6771, 0.9581], ["N", 0.756, 0.4681, 0.9534], ["N", 0.1777, 0.909, 0.9597], ["Si", 0.7504, 0.9801, 0.6498], ["N", 0.2488, 0.9255, 0.7595], ["N", 0.5622, 0.3432, 0.4908], ["Al", 0.3445, 0.8842, 0.4496], ["N", 0.7852, 0.9489, 0.5142], ["Al", 0.5221, 0.7134, 0.1014], ["Si", 0.3086, 0.1928, 0.5443], ["N", 0.6044, 0.751, 0.5279], ["N", 0.7023, 0.0038, 0.0169], ["Al", 0.716, 0.0237, 0.4095], ["Si", 0.1152, 0.0593, 0.5221], ["N", 0.144, 0.5599, 0.4795], ["N", 0.2403, 0.5365, 0.6804], ["Si", 0.6962, 0.6724, 0.4531]]}, "run_times": ["r²SCAN and HSE06 on the channel's crystal in our DFT code (8 atoms): 26 s on 16 vCPUs (Intel Xeon).", "melt, quench and vibrations of the glass with PET-MAD, 6 runs (143 atoms): 4,135 to 4,321 s each on 4 vCPUs (AMD EPYC).", "r²SCAN relaxation of the glass in our DFT code, 6 runs (143 atoms): 68 to 460 s each on 16 vCPUs (AMD EPYC).", "levels of the glass in our DFT code, once with HSE06 and twice with dielectric-dependent PBE0, 6 runs (143 atoms): 167 to 442 s each on 16 vCPUs (AMD EPYC, Intel Xeon).", "melt and quench of the insulator on the channel with PET-MAD, 10 runs (263 atoms): 543 to 1,493 s each on 16 vCPUs (AMD EPYC, Intel Xeon).", "r²SCAN relaxation of the stack in our DFT code, 10 runs (263 atoms): 95 to 494 s each on 16 vCPUs (AMD EPYC, Intel Xeon)."]}